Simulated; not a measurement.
{"series": "A molecule breaks one of a surface atom's bonds (the etchant: CH₃F; the proton's relay: none; the surface: α-cristobalite SiO₂(101) with 4.9 single silanols per nm²; the site: 1; the atom's end groups: F; the atom's bonds to the solid: 3; the kind of bond: one to the solid)", "what_changes": "the atom's replaced neighbours, and where an atom has unlike bonds the one that breaks", "about": "These values are gathered from the members' own records, and the series may have further members that aren't given here. A pair of members is compared in the methods that have both. The methods disagree on it if two put it in opposite orders, each by more than any stated margin, and it's otherwise too close to tell if one is within that margin. Signs are counted likewise. A percentage is null where the mean size is within the margin. Agreement between methods doesn't show that they're right.", "quantities": [{"quantity": "the barrier from the lowest earlier minimum on the surface to the saddle, in eV", "methods_and_checks": [{"for": ["1 CH₂, bond to *O (a back bond)", "1 NH, bond to *O (a back bond)", "1 S, bond to *S (a back bond)", "none, bond to *O (a back bond)"], "about": "Plane-wave PAW DFT on slabs in VASP 6.6.1, with no zero-point terms. A learned potential proposed the structures, r²SCAN+rVV10 converged them, and any other method is a single point on those. Where 17 saddles from the same search were set against experiments, mostly for small molecules on silicon and metals, r²SCAN+rVV10's energy from the gas was off by 0.38 eV on average (70% of their mean size), and too low in 16. Against seven measured activation energies of eliminations from silanes, halodisilanes and germanes in the gas, r²SCAN+rVV10 with zero-point terms was off by 0.18 eV on average (8%), and missed our mark on the changes between like reactions (0.28 eV off, or about 100% of their mean size). On those molecules ωB97M-V (7%) and CCSD(T) (5%) met our marks. The highest step of one atom's removal didn't predict the measured activation energies of eight whole etches of Si and SiO₂, and missed our mark. Three of those, all by halogens or their atoms, had a stage for which no path to a stable product was found, and the other five were off by 0.8 eV on average (about 80%). These checks, and any counts of repeated searches, are from calculations in our DFT code, another code. The quickest 26 of 28 steps that were searched afresh in both codes had the same sort of outcome, though in one a search found only a part of the path. Their r²SCAN+rVV10 barriers and other energies differed by a mean 0.018 eV (under 2%), and by at most 0.05 eV but for two reaction energies (0.13 and 0.28 eV), whose searches probably found different products. The other 2 weren't compared. RPBE has no dispersion term, so can put a state that dispersion binds, as it does a large adsorbed molecule, far too high. The methods' agreement is therefore also counted without it. A value “on a cluster” is a hybrid's on the slab, corrected to the named method on a cluster that is cut from it, and so isn't independent of that hybrid's."}, {"for": ["2 CH₂, bond to *O (a back bond)", "2 NH, bond to *O (a back bond)"], "about": "Plane-wave PAW DFT on slabs in VASP 6.6.1, with no zero-point terms. A learned potential proposed the structures, r²SCAN+rVV10 converged them, and any other method is a single point on those. Where 17 saddles from the same search were set against experiments, mostly for small molecules on silicon and metals, r²SCAN+rVV10's energy from the gas was off by 0.38 eV on average (70% of their mean size), and too low in 16. Against seven measured activation energies of eliminations from silanes, halodisilanes and germanes in the gas, r²SCAN+rVV10 with zero-point terms was off by 0.18 eV on average (8%), and missed our mark on the changes between like reactions (0.28 eV off, or about 100% of their mean size). On those molecules ωB97M-V (7%) and CCSD(T) (5%) met our marks. The highest step of one atom's removal didn't predict the measured activation energies of eight whole etches of Si and SiO₂, and missed our mark. Three of those, all by halogens or their atoms, had a stage for which no path to a stable product was found, and the other five were off by 0.8 eV on average (about 80%). These checks, and any counts of repeated searches, are from calculations in our DFT code, another code. The quickest 26 of 28 steps that were searched afresh in both codes had the same sort of outcome, though in one a search found only a part of the path. Their r²SCAN+rVV10 barriers and other energies differed by a mean 0.018 eV (under 2%), and by at most 0.05 eV but for two reaction energies (0.13 and 0.28 eV), whose searches probably found different products. The other 2 weren't compared. RPBE has no dispersion term, so can put a state that dispersion binds, as it does a large adsorbed molecule, far too high. The methods' agreement is therefore also counted without it."}], "members": [{"member": "1 CH₂, bond to *O (a back bond)", "note": "Its own record lists a doubt.", "r²SCAN+rVV10": 3.32, "CCSD(T) on a cluster": 3.65, "HSE06-D3(BJ)": 3.62, "rev-vdW-DF2": 3.2, "RPBE": 3.69, "ωB97M-V on a cluster": 3.5}, {"member": "1 NH, bond to *O (a back bond)", "r²SCAN+rVV10": 3.3, "CCSD(T) on a cluster": 3.62, "HSE06-D3(BJ)": 3.56, "rev-vdW-DF2": 3.2, "RPBE": 3.62, "ωB97M-V on a cluster": 3.46}, {"member": "1 S, bond to *S (a back bond)", "r²SCAN+rVV10": 1.79, "CCSD(T) on a cluster": 2.17, "HSE06-D3(BJ)": 1.98, "rev-vdW-DF2": 1.66, "RPBE": 1.79, "ωB97M-V on a cluster": 2.11}, {"member": "2 CH₂, bond to *O (a back bond)", "note": "No path was found."}, {"member": "2 NH, bond to *O (a back bond)", "note": "No path was found."}, {"member": "none, bond to *O (a back bond)", "r²SCAN+rVV10": 2.74, "CCSD(T) on a cluster": 3.1, "HSE06-D3(BJ)": 3.04, "rev-vdW-DF2": 2.66, "RPBE": 3.05, "ωB97M-V on a cluster": 2.94}], "agreement": {"margin": 0.03, "all methods but CCSD(T) on a cluster and RPBE and ωB97M-V on a cluster": {"on_each_member's_sign": {"agree": 4, "disagree": 0}, "on_each_pair's_order": {"agree": 5, "disagree": 0, "too_close_to_tell": 1}}, "all methods": {"on_each_member's_sign": {"agree": 4, "disagree": 0}, "on_each_pair's_order": {"agree": 5, "disagree": 0, "too_close_to_tell": 1}}, "HSE06-D3(BJ) against r²SCAN+rVV10": {"on_each_member's_sign": {"agree": 4, "disagree": 0}, "on_each_pair's_order": {"agree": 5, "disagree": 0, "too_close_to_tell": 1}, "mean_difference": 0.263, "mean_absolute_difference_as_percent_of_the_mean_size": 9.4, "mean_absolute_difference_in_changes_between_members_as_percent_of_their_mean_size": 7.2}, "rev-vdW-DF2 against r²SCAN+rVV10": {"on_each_member's_sign": {"agree": 4, "disagree": 0}, "on_each_pair's_order": {"agree": 5, "disagree": 0, "too_close_to_tell": 1}, "mean_difference": -0.107, "mean_absolute_difference_as_percent_of_the_mean_size": 3.9, "mean_absolute_difference_in_changes_between_members_as_percent_of_their_mean_size": 3.3}, "CCSD(T) on a cluster against r²SCAN+rVV10": {"on_each_member's_sign": {"agree": 4, "disagree": 0}, "on_each_pair's_order": {"agree": 5, "disagree": 0, "too_close_to_tell": 1}, "mean_difference": 0.348, "mean_absolute_difference_as_percent_of_the_mean_size": 12.5, "mean_absolute_difference_in_changes_between_members_as_percent_of_their_mean_size": 4.1}, "RPBE against r²SCAN+rVV10": {"on_each_member's_sign": {"agree": 4, "disagree": 0}, "on_each_pair's_order": {"agree": 5, "disagree": 0, "too_close_to_tell": 1}, "mean_difference": 0.25, "mean_absolute_difference_as_percent_of_the_mean_size": 9.0, "mean_absolute_difference_in_changes_between_members_as_percent_of_their_mean_size": 21.7}, "ωB97M-V on a cluster against r²SCAN+rVV10": {"on_each_member's_sign": {"agree": 4, "disagree": 0}, "on_each_pair's_order": {"agree": 5, "disagree": 0, "too_close_to_tell": 1}, "mean_difference": 0.215, "mean_absolute_difference_as_percent_of_the_mean_size": 7.7, "mean_absolute_difference_in_changes_between_members_as_percent_of_their_mean_size": 9.7}}}, {"quantity": "the largest rise on the whole way from the reactants to the products, any desorption included, in eV", "methods_and_checks": [{"for": ["1 CH₂, bond to *O (a back bond)", "1 NH, bond to *O (a back bond)", "1 S, bond to *S (a back bond)", "none, bond to *O (a back bond)"], "about": "Plane-wave PAW DFT on slabs in VASP 6.6.1, with no zero-point terms. A learned potential proposed the structures, r²SCAN+rVV10 converged them, and any other method is a single point on those. Where 17 saddles from the same search were set against experiments, mostly for small molecules on silicon and metals, r²SCAN+rVV10's energy from the gas was off by 0.38 eV on average (70% of their mean size), and too low in 16. Against seven measured activation energies of eliminations from silanes, halodisilanes and germanes in the gas, r²SCAN+rVV10 with zero-point terms was off by 0.18 eV on average (8%), and missed our mark on the changes between like reactions (0.28 eV off, or about 100% of their mean size). On those molecules ωB97M-V (7%) and CCSD(T) (5%) met our marks. The highest step of one atom's removal didn't predict the measured activation energies of eight whole etches of Si and SiO₂, and missed our mark. Three of those, all by halogens or their atoms, had a stage for which no path to a stable product was found, and the other five were off by 0.8 eV on average (about 80%). These checks, and any counts of repeated searches, are from calculations in our DFT code, another code. The quickest 26 of 28 steps that were searched afresh in both codes had the same sort of outcome, though in one a search found only a part of the path. Their r²SCAN+rVV10 barriers and other energies differed by a mean 0.018 eV (under 2%), and by at most 0.05 eV but for two reaction energies (0.13 and 0.28 eV), whose searches probably found different products. The other 2 weren't compared. RPBE has no dispersion term, so can put a state that dispersion binds, as it does a large adsorbed molecule, far too high. The methods' agreement is therefore also counted without it. A value “on a cluster” is a hybrid's on the slab, corrected to the named method on a cluster that is cut from it, and so isn't independent of that hybrid's."}, {"for": ["2 CH₂, bond to *O (a back bond)", "2 NH, bond to *O (a back bond)"], "about": "Plane-wave PAW DFT on slabs in VASP 6.6.1, with no zero-point terms. A learned potential proposed the structures, r²SCAN+rVV10 converged them, and any other method is a single point on those. Where 17 saddles from the same search were set against experiments, mostly for small molecules on silicon and metals, r²SCAN+rVV10's energy from the gas was off by 0.38 eV on average (70% of their mean size), and too low in 16. Against seven measured activation energies of eliminations from silanes, halodisilanes and germanes in the gas, r²SCAN+rVV10 with zero-point terms was off by 0.18 eV on average (8%), and missed our mark on the changes between like reactions (0.28 eV off, or about 100% of their mean size). On those molecules ωB97M-V (7%) and CCSD(T) (5%) met our marks. The highest step of one atom's removal didn't predict the measured activation energies of eight whole etches of Si and SiO₂, and missed our mark. Three of those, all by halogens or their atoms, had a stage for which no path to a stable product was found, and the other five were off by 0.8 eV on average (about 80%). These checks, and any counts of repeated searches, are from calculations in our DFT code, another code. The quickest 26 of 28 steps that were searched afresh in both codes had the same sort of outcome, though in one a search found only a part of the path. Their r²SCAN+rVV10 barriers and other energies differed by a mean 0.018 eV (under 2%), and by at most 0.05 eV but for two reaction energies (0.13 and 0.28 eV), whose searches probably found different products. The other 2 weren't compared. RPBE has no dispersion term, so can put a state that dispersion binds, as it does a large adsorbed molecule, far too high. The methods' agreement is therefore also counted without it."}], "members": [{"member": "1 CH₂, bond to *O (a back bond)", "note": "Its own record lists a doubt.", "r²SCAN+rVV10": 3.32, "CCSD(T) on a cluster": 3.65, "HSE06-D3(BJ)": 3.62, "rev-vdW-DF2": 3.2, "RPBE": 3.69, "ωB97M-V on a cluster": 3.5}, {"member": "1 NH, bond to *O (a back bond)", "r²SCAN+rVV10": 3.3, "CCSD(T) on a cluster": 3.62, "HSE06-D3(BJ)": 3.56, "rev-vdW-DF2": 3.2, "RPBE": 3.62, "ωB97M-V on a cluster": 3.46}, {"member": "1 S, bond to *S (a back bond)", "r²SCAN+rVV10": 1.79, "CCSD(T) on a cluster": 2.17, "HSE06-D3(BJ)": 1.98, "rev-vdW-DF2": 1.66, "RPBE": 1.79, "ωB97M-V on a cluster": 2.11}, {"member": "2 CH₂, bond to *O (a back bond)", "note": "No path was found."}, {"member": "2 NH, bond to *O (a back bond)", "note": "No path was found."}, {"member": "none, bond to *O (a back bond)", "r²SCAN+rVV10": 2.74, "CCSD(T) on a cluster": 3.1, "HSE06-D3(BJ)": 3.04, "rev-vdW-DF2": 2.66, "RPBE": 3.05, "ωB97M-V on a cluster": 2.94}], "agreement": {"margin": 0.03, "all methods but CCSD(T) on a cluster and RPBE and ωB97M-V on a cluster": {"on_each_member's_sign": {"agree": 4, "disagree": 0}, "on_each_pair's_order": {"agree": 5, "disagree": 0, "too_close_to_tell": 1}}, "all methods": {"on_each_member's_sign": {"agree": 4, "disagree": 0}, "on_each_pair's_order": {"agree": 5, "disagree": 0, "too_close_to_tell": 1}}, "HSE06-D3(BJ) against r²SCAN+rVV10": {"on_each_member's_sign": {"agree": 4, "disagree": 0}, "on_each_pair's_order": {"agree": 5, "disagree": 0, "too_close_to_tell": 1}, "mean_difference": 0.263, "mean_absolute_difference_as_percent_of_the_mean_size": 9.4, "mean_absolute_difference_in_changes_between_members_as_percent_of_their_mean_size": 7.2}, "rev-vdW-DF2 against r²SCAN+rVV10": {"on_each_member's_sign": {"agree": 4, "disagree": 0}, "on_each_pair's_order": {"agree": 5, "disagree": 0, "too_close_to_tell": 1}, "mean_difference": -0.107, "mean_absolute_difference_as_percent_of_the_mean_size": 3.9, "mean_absolute_difference_in_changes_between_members_as_percent_of_their_mean_size": 3.3}, "CCSD(T) on a cluster against r²SCAN+rVV10": {"on_each_member's_sign": {"agree": 4, "disagree": 0}, "on_each_pair's_order": {"agree": 5, "disagree": 0, "too_close_to_tell": 1}, "mean_difference": 0.348, "mean_absolute_difference_as_percent_of_the_mean_size": 12.5, "mean_absolute_difference_in_changes_between_members_as_percent_of_their_mean_size": 4.1}, "RPBE against r²SCAN+rVV10": {"on_each_member's_sign": {"agree": 4, "disagree": 0}, "on_each_pair's_order": {"agree": 5, "disagree": 0, "too_close_to_tell": 1}, "mean_difference": 0.25, "mean_absolute_difference_as_percent_of_the_mean_size": 9.0, "mean_absolute_difference_in_changes_between_members_as_percent_of_their_mean_size": 21.7}, "ωB97M-V on a cluster against r²SCAN+rVV10": {"on_each_member's_sign": {"agree": 4, "disagree": 0}, "on_each_pair's_order": {"agree": 5, "disagree": 0, "too_close_to_tell": 1}, "mean_difference": 0.215, "mean_absolute_difference_as_percent_of_the_mean_size": 7.7, "mean_absolute_difference_in_changes_between_members_as_percent_of_their_mean_size": 9.7}}}, {"quantity": "the saddle's energy from the gas, in eV", "methods_and_checks": [{"for": ["1 CH₂, bond to *O (a back bond)", "1 NH, bond to *O (a back bond)", "1 S, bond to *S (a back bond)", "none, bond to *O (a back bond)"], "about": "Plane-wave PAW DFT on slabs in VASP 6.6.1, with no zero-point terms. A learned potential proposed the structures, r²SCAN+rVV10 converged them, and any other method is a single point on those. Where 17 saddles from the same search were set against experiments, mostly for small molecules on silicon and metals, r²SCAN+rVV10's energy from the gas was off by 0.38 eV on average (70% of their mean size), and too low in 16. Against seven measured activation energies of eliminations from silanes, halodisilanes and germanes in the gas, r²SCAN+rVV10 with zero-point terms was off by 0.18 eV on average (8%), and missed our mark on the changes between like reactions (0.28 eV off, or about 100% of their mean size). On those molecules ωB97M-V (7%) and CCSD(T) (5%) met our marks. The highest step of one atom's removal didn't predict the measured activation energies of eight whole etches of Si and SiO₂, and missed our mark. Three of those, all by halogens or their atoms, had a stage for which no path to a stable product was found, and the other five were off by 0.8 eV on average (about 80%). These checks, and any counts of repeated searches, are from calculations in our DFT code, another code. The quickest 26 of 28 steps that were searched afresh in both codes had the same sort of outcome, though in one a search found only a part of the path. Their r²SCAN+rVV10 barriers and other energies differed by a mean 0.018 eV (under 2%), and by at most 0.05 eV but for two reaction energies (0.13 and 0.28 eV), whose searches probably found different products. The other 2 weren't compared. RPBE has no dispersion term, so can put a state that dispersion binds, as it does a large adsorbed molecule, far too high. The methods' agreement is therefore also counted without it. A value “on a cluster” is a hybrid's on the slab, corrected to the named method on a cluster that is cut from it, and so isn't independent of that hybrid's."}, {"for": ["2 CH₂, bond to *O (a back bond)", "2 NH, bond to *O (a back bond)"], "about": "Plane-wave PAW DFT on slabs in VASP 6.6.1, with no zero-point terms. A learned potential proposed the structures, r²SCAN+rVV10 converged them, and any other method is a single point on those. Where 17 saddles from the same search were set against experiments, mostly for small molecules on silicon and metals, r²SCAN+rVV10's energy from the gas was off by 0.38 eV on average (70% of their mean size), and too low in 16. Against seven measured activation energies of eliminations from silanes, halodisilanes and germanes in the gas, r²SCAN+rVV10 with zero-point terms was off by 0.18 eV on average (8%), and missed our mark on the changes between like reactions (0.28 eV off, or about 100% of their mean size). On those molecules ωB97M-V (7%) and CCSD(T) (5%) met our marks. The highest step of one atom's removal didn't predict the measured activation energies of eight whole etches of Si and SiO₂, and missed our mark. Three of those, all by halogens or their atoms, had a stage for which no path to a stable product was found, and the other five were off by 0.8 eV on average (about 80%). These checks, and any counts of repeated searches, are from calculations in our DFT code, another code. The quickest 26 of 28 steps that were searched afresh in both codes had the same sort of outcome, though in one a search found only a part of the path. Their r²SCAN+rVV10 barriers and other energies differed by a mean 0.018 eV (under 2%), and by at most 0.05 eV but for two reaction energies (0.13 and 0.28 eV), whose searches probably found different products. The other 2 weren't compared. RPBE has no dispersion term, so can put a state that dispersion binds, as it does a large adsorbed molecule, far too high. The methods' agreement is therefore also counted without it."}], "members": [{"member": "1 CH₂, bond to *O (a back bond)", "note": "Its own record lists a doubt.", "r²SCAN+rVV10": 2.88, "CCSD(T) on a cluster": 3.25, "HSE06-D3(BJ)": 3.22, "rev-vdW-DF2": 2.8, "RPBE": 3.63, "ωB97M-V on a cluster": 3.11}, {"member": "1 NH, bond to *O (a back bond)", "r²SCAN+rVV10": 2.84, "CCSD(T) on a cluster": 3.21, "HSE06-D3(BJ)": 3.15, "rev-vdW-DF2": 2.78, "RPBE": 3.56, "ωB97M-V on a cluster": 3.05}, {"member": "1 S, bond to *S (a back bond)", "r²SCAN+rVV10": 1.37, "CCSD(T) on a cluster": 1.79, "HSE06-D3(BJ)": 1.61, "rev-vdW-DF2": 1.29, "RPBE": 1.76, "ωB97M-V on a cluster": 1.72}, {"member": "2 CH₂, bond to *O (a back bond)", "note": "No path was found."}, {"member": "2 NH, bond to *O (a back bond)", "note": "No path was found."}, {"member": "none, bond to *O (a back bond)", "r²SCAN+rVV10": 2.28, "CCSD(T) on a cluster": 2.69, "HSE06-D3(BJ)": 2.63, "rev-vdW-DF2": 2.24, "RPBE": 2.99, "ωB97M-V on a cluster": 2.53}], "agreement": {"margin": 0.03, "all methods but CCSD(T) on a cluster and RPBE and ωB97M-V on a cluster": {"on_each_member's_sign": {"agree": 4, "disagree": 0}, "on_each_pair's_order": {"agree": 5, "disagree": 0, "too_close_to_tell": 1}}, "all methods": {"on_each_member's_sign": {"agree": 4, "disagree": 0}, "on_each_pair's_order": {"agree": 5, "disagree": 0, "too_close_to_tell": 1}}, "HSE06-D3(BJ) against r²SCAN+rVV10": {"on_each_member's_sign": {"agree": 4, "disagree": 0}, "on_each_pair's_order": {"agree": 6, "disagree": 0}, "mean_difference": 0.31, "mean_absolute_difference_as_percent_of_the_mean_size": 13.2, "mean_absolute_difference_in_changes_between_members_as_percent_of_their_mean_size": 7.1}, "rev-vdW-DF2 against r²SCAN+rVV10": {"on_each_member's_sign": {"agree": 4, "disagree": 0}, "on_each_pair's_order": {"agree": 5, "disagree": 0, "too_close_to_tell": 1}, "mean_difference": -0.065, "mean_absolute_difference_as_percent_of_the_mean_size": 2.8, "mean_absolute_difference_in_changes_between_members_as_percent_of_their_mean_size": 2.8}, "CCSD(T) on a cluster against r²SCAN+rVV10": {"on_each_member's_sign": {"agree": 4, "disagree": 0}, "on_each_pair's_order": {"agree": 6, "disagree": 0}, "mean_difference": 0.393, "mean_absolute_difference_as_percent_of_the_mean_size": 16.8, "mean_absolute_difference_in_changes_between_members_as_percent_of_their_mean_size": 3.7}, "RPBE against r²SCAN+rVV10": {"on_each_member's_sign": {"agree": 4, "disagree": 0}, "on_each_pair's_order": {"agree": 6, "disagree": 0}, "mean_difference": 0.643, "mean_absolute_difference_as_percent_of_the_mean_size": 27.4, "mean_absolute_difference_in_changes_between_members_as_percent_of_their_mean_size": 21.4}, "ωB97M-V on a cluster against r²SCAN+rVV10": {"on_each_member's_sign": {"agree": 4, "disagree": 0}, "on_each_pair's_order": {"agree": 6, "disagree": 0}, "mean_difference": 0.26, "mean_absolute_difference_as_percent_of_the_mean_size": 11.1, "mean_absolute_difference_in_changes_between_members_as_percent_of_their_mean_size": 8.6}}}, {"quantity": "the adsorption energy, in eV", "methods_and_checks": ["Plane-wave PAW DFT on slabs in VASP 6.6.1, with no zero-point terms. A learned potential proposed the structures, r²SCAN+rVV10 converged them, and any other method is a single point on those. Where 17 saddles from the same search were set against experiments, mostly for small molecules on silicon and metals, r²SCAN+rVV10's energy from the gas was off by 0.38 eV on average (70% of their mean size), and too low in 16. Against seven measured activation energies of eliminations from silanes, halodisilanes and germanes in the gas, r²SCAN+rVV10 with zero-point terms was off by 0.18 eV on average (8%), and missed our mark on the changes between like reactions (0.28 eV off, or about 100% of their mean size). On those molecules ωB97M-V (7%) and CCSD(T) (5%) met our marks. The highest step of one atom's removal didn't predict the measured activation energies of eight whole etches of Si and SiO₂, and missed our mark. Three of those, all by halogens or their atoms, had a stage for which no path to a stable product was found, and the other five were off by 0.8 eV on average (about 80%). These checks, and any counts of repeated searches, are from calculations in our DFT code, another code. The quickest 26 of 28 steps that were searched afresh in both codes had the same sort of outcome, though in one a search found only a part of the path. Their r²SCAN+rVV10 barriers and other energies differed by a mean 0.018 eV (under 2%), and by at most 0.05 eV but for two reaction energies (0.13 and 0.28 eV), whose searches probably found different products. The other 2 weren't compared. RPBE has no dispersion term, so can put a state that dispersion binds, as it does a large adsorbed molecule, far too high. The methods' agreement is therefore also counted without it. A value “on a cluster” is a hybrid's on the slab, corrected to the named method on a cluster that is cut from it, and so isn't independent of that hybrid's."], "members": [{"member": "1 CH₂, bond to *O (a back bond)", "note": "Its own record lists a doubt.", "r²SCAN+rVV10": -0.44, "CCSD(T) on a cluster": -0.4, "HSE06-D3(BJ)": -0.4, "rev-vdW-DF2": -0.4, "RPBE": -0.06, "ωB97M-V on a cluster": -0.4}, {"member": "1 NH, bond to *O (a back bond)", "r²SCAN+rVV10": -0.46, "CCSD(T) on a cluster": -0.41, "HSE06-D3(BJ)": -0.41, "rev-vdW-DF2": -0.42, "RPBE": -0.06, "ωB97M-V on a cluster": -0.41}, {"member": "1 S, bond to *S (a back bond)", "r²SCAN+rVV10": -0.42, "CCSD(T) on a cluster": -0.37, "HSE06-D3(BJ)": -0.37, "rev-vdW-DF2": -0.37, "RPBE": -0.03, "ωB97M-V on a cluster": -0.38}, {"member": "none, bond to *O (a back bond)", "r²SCAN+rVV10": -0.46, "CCSD(T) on a cluster": -0.41, "HSE06-D3(BJ)": -0.41, "rev-vdW-DF2": -0.42, "RPBE": -0.06, "ωB97M-V on a cluster": -0.41}], "agreement": {"margin": 0.03, "all methods but CCSD(T) on a cluster and RPBE and ωB97M-V on a cluster": {"on_each_member's_sign": {"agree": 4, "disagree": 0}, "on_each_pair's_order": {"agree": 2, "disagree": 0, "too_close_to_tell": 4}}, "all methods": {"on_each_member's_sign": {"agree": 3, "disagree": 0, "too_close_to_tell": 1}, "on_each_pair's_order": {"agree": 0, "disagree": 0, "too_close_to_tell": 6}}, "HSE06-D3(BJ) against r²SCAN+rVV10": {"on_each_member's_sign": {"agree": 4, "disagree": 0}, "on_each_pair's_order": {"agree": 2, "disagree": 0, "too_close_to_tell": 4}, "mean_difference": 0.0475, "mean_absolute_difference_as_percent_of_the_mean_size": 10.7, "mean_absolute_difference_in_changes_between_members_as_percent_of_their_mean_size": null}, "rev-vdW-DF2 against r²SCAN+rVV10": {"on_each_member's_sign": {"agree": 4, "disagree": 0}, "on_each_pair's_order": {"agree": 2, "disagree": 0, "too_close_to_tell": 4}, "mean_difference": 0.0425, "mean_absolute_difference_as_percent_of_the_mean_size": 9.6, "mean_absolute_difference_in_changes_between_members_as_percent_of_their_mean_size": null}, "CCSD(T) on a cluster against r²SCAN+rVV10": {"on_each_member's_sign": {"agree": 4, "disagree": 0}, "on_each_pair's_order": {"agree": 2, "disagree": 0, "too_close_to_tell": 4}, "mean_difference": 0.0475, "mean_absolute_difference_as_percent_of_the_mean_size": 10.7, "mean_absolute_difference_in_changes_between_members_as_percent_of_their_mean_size": null}, "RPBE against r²SCAN+rVV10": {"on_each_member's_sign": {"agree": 3, "disagree": 0, "too_close_to_tell": 1}, "on_each_pair's_order": {"agree": 0, "disagree": 0, "too_close_to_tell": 6}, "mean_difference": 0.393, "mean_absolute_difference_as_percent_of_the_mean_size": 88.2, "mean_absolute_difference_in_changes_between_members_as_percent_of_their_mean_size": null}, "ωB97M-V on a cluster against r²SCAN+rVV10": {"on_each_member's_sign": {"agree": 4, "disagree": 0}, "on_each_pair's_order": {"agree": 0, "disagree": 0, "too_close_to_tell": 6}, "mean_difference": 0.045, "mean_absolute_difference_as_percent_of_the_mean_size": 10.1, "mean_absolute_difference_in_changes_between_members_as_percent_of_their_mean_size": null}}}, {"quantity": "the reaction energy, in eV", "methods_and_checks": [{"for": ["1 CH₂, bond to *O (a back bond)", "1 NH, bond to *O (a back bond)", "1 S, bond to *S (a back bond)", "none, bond to *O (a back bond)"], "about": "Plane-wave PAW DFT on slabs in VASP 6.6.1, with no zero-point terms. A learned potential proposed the structures, r²SCAN+rVV10 converged them, and any other method is a single point on those. Where 17 saddles from the same search were set against experiments, mostly for small molecules on silicon and metals, r²SCAN+rVV10's energy from the gas was off by 0.38 eV on average (70% of their mean size), and too low in 16. Against seven measured activation energies of eliminations from silanes, halodisilanes and germanes in the gas, r²SCAN+rVV10 with zero-point terms was off by 0.18 eV on average (8%), and missed our mark on the changes between like reactions (0.28 eV off, or about 100% of their mean size). On those molecules ωB97M-V (7%) and CCSD(T) (5%) met our marks. The highest step of one atom's removal didn't predict the measured activation energies of eight whole etches of Si and SiO₂, and missed our mark. Three of those, all by halogens or their atoms, had a stage for which no path to a stable product was found, and the other five were off by 0.8 eV on average (about 80%). These checks, and any counts of repeated searches, are from calculations in our DFT code, another code. The quickest 26 of 28 steps that were searched afresh in both codes had the same sort of outcome, though in one a search found only a part of the path. Their r²SCAN+rVV10 barriers and other energies differed by a mean 0.018 eV (under 2%), and by at most 0.05 eV but for two reaction energies (0.13 and 0.28 eV), whose searches probably found different products. The other 2 weren't compared. RPBE has no dispersion term, so can put a state that dispersion binds, as it does a large adsorbed molecule, far too high. The methods' agreement is therefore also counted without it. A value “on a cluster” is a hybrid's on the slab, corrected to the named method on a cluster that is cut from it, and so isn't independent of that hybrid's."}, {"for": ["2 CH₂, bond to *O (a back bond)", "2 NH, bond to *O (a back bond)"], "about": "Plane-wave PAW DFT on slabs in VASP 6.6.1, with no zero-point terms. A learned potential proposed the structures, r²SCAN+rVV10 converged them, and any other method is a single point on those. Where 17 saddles from the same search were set against experiments, mostly for small molecules on silicon and metals, r²SCAN+rVV10's energy from the gas was off by 0.38 eV on average (70% of their mean size), and too low in 16. Against seven measured activation energies of eliminations from silanes, halodisilanes and germanes in the gas, r²SCAN+rVV10 with zero-point terms was off by 0.18 eV on average (8%), and missed our mark on the changes between like reactions (0.28 eV off, or about 100% of their mean size). On those molecules ωB97M-V (7%) and CCSD(T) (5%) met our marks. The highest step of one atom's removal didn't predict the measured activation energies of eight whole etches of Si and SiO₂, and missed our mark. Three of those, all by halogens or their atoms, had a stage for which no path to a stable product was found, and the other five were off by 0.8 eV on average (about 80%). These checks, and any counts of repeated searches, are from calculations in our DFT code, another code. The quickest 26 of 28 steps that were searched afresh in both codes had the same sort of outcome, though in one a search found only a part of the path. Their r²SCAN+rVV10 barriers and other energies differed by a mean 0.018 eV (under 2%), and by at most 0.05 eV but for two reaction energies (0.13 and 0.28 eV), whose searches probably found different products. The other 2 weren't compared. RPBE has no dispersion term, so can put a state that dispersion binds, as it does a large adsorbed molecule, far too high. The methods' agreement is therefore also counted without it."}], "members": [{"member": "1 CH₂, bond to *O (a back bond)", "note": "Its own record lists a doubt. It's to the lowest product found, which is at another bond or site than the path. The path's own is +0.81 eV in r²SCAN+rVV10.", "r²SCAN+rVV10": 0.23, "HSE06-D3(BJ)": 0.4, "rev-vdW-DF2": 0.39, "RPBE": 1.23}, {"member": "1 NH, bond to *O (a back bond)", "note": "It's to the lowest product found, which is at another bond or site than the path. The path's own is +0.98 eV in r²SCAN+rVV10.", "r²SCAN+rVV10": 0.18, "HSE06-D3(BJ)": 0.35, "rev-vdW-DF2": 0.35, "RPBE": 1.2}, {"member": "1 S, bond to *S (a back bond)", "note": "It's to the lowest product found.", "r²SCAN+rVV10": -0.68, "HSE06-D3(BJ)": -0.54, "rev-vdW-DF2": -0.45, "RPBE": 0.35}, {"member": "2 CH₂, bond to *O (a back bond)", "r²SCAN+rVV10": 0.47, "HSE06-D3(BJ)": 0.6, "rev-vdW-DF2": 0.6, "RPBE": 1.41}, {"member": "2 NH, bond to *O (a back bond)", "r²SCAN+rVV10": 0.44, "HSE06-D3(BJ)": 0.59, "rev-vdW-DF2": 0.57, "RPBE": 1.38}, {"member": "none, bond to *O (a back bond)", "r²SCAN+rVV10": 0.13, "CCSD(T) on a cluster": 0.22, "HSE06-D3(BJ)": 0.28, "rev-vdW-DF2": 0.3, "RPBE": 1.04, "ωB97M-V on a cluster": 0.23}], "agreement": {"margin": 0.03, "all methods but RPBE and CCSD(T) on a cluster and ωB97M-V on a cluster": {"on_each_member's_sign": {"agree": 6, "disagree": 0}, "on_each_pair's_order": {"agree": 14, "disagree": 0, "too_close_to_tell": 1}}, "all methods": {"on_each_member's_sign": {"agree": 5, "disagree": 1}, "on_each_pair's_order": {"agree": 13, "disagree": 0, "too_close_to_tell": 2}}, "HSE06-D3(BJ) against r²SCAN+rVV10": {"on_each_member's_sign": {"agree": 6, "disagree": 0}, "on_each_pair's_order": {"agree": 14, "disagree": 0, "too_close_to_tell": 1}, "mean_difference": 0.152, "mean_absolute_difference_as_percent_of_the_mean_size": 42.7, "mean_absolute_difference_in_changes_between_members_as_percent_of_their_mean_size": 4.3}, "rev-vdW-DF2 against r²SCAN+rVV10": {"on_each_member's_sign": {"agree": 6, "disagree": 0}, "on_each_pair's_order": {"agree": 14, "disagree": 0, "too_close_to_tell": 1}, "mean_difference": 0.165, "mean_absolute_difference_as_percent_of_the_mean_size": 46.5, "mean_absolute_difference_in_changes_between_members_as_percent_of_their_mean_size": 9.4}, "RPBE against r²SCAN+rVV10": {"on_each_member's_sign": {"agree": 5, "disagree": 1}, "on_each_pair's_order": {"agree": 13, "disagree": 0, "too_close_to_tell": 2}, "mean_difference": 0.973, "mean_absolute_difference_as_percent_of_the_mean_size": 274.2, "mean_absolute_difference_in_changes_between_members_as_percent_of_their_mean_size": 13.4}}}]}